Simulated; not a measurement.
{"formula": "Ag2ReCl6", "space_group": "R-3", "property": "magnetic ground state among collinear orders", "method": {"name": "r²SCAN+rVV10", "program": "dft", "known_error": "On insulators without a U in our tests, it told rightly whether a magnet has a net moment or is an antiferromagnet in 124 of 135, missed measured ordered moments by 0.4 μB on average, and gave an order to 9 of 22 that really have none. Its competing phases and elements may have used one too. Put on one zero, their energies agreed within 0.13 meV per atom in nine of ten, but about one magnetic run in fifty ended in another state."}, "notes": ["The moments are spins alone, and a site's is that within a sphere whose radius is about 0.4 of its atom's shortest bond. That holds only a third to three quarters of a 4d or 5d ion's spin.", "The values with spin–orbit coupling rest on a further run, with no atom moved and the spins started along c. All the others leave it out.", "Without a U, the gap in r²SCAN+rVV10 of a compound with moments on an open d shell can be several times too narrow.", "With spin–orbit coupling a gap in r²SCAN+rVV10 is usually too narrow, so it needn't be nearer the real one than the gap without.", "The magnetic orders were compared without spin–orbit coupling, which is strong on Re, and can change which is lowest."], "caution": "Some of these results are doubtful; see the notes after them.", "values": {"magnetic_order": "antiferromagnetic", "kind_of_order_is_decided_in_this_method": true, "net_moment_μB_per_formula_unit": 0.0, "site_moments_μB": {"Re": [1.77, -1.77], "Cl": [0.05, -0.05]}, "with_spin_orbit": {"sizes_of_spin_moments_μB": {"Re": 1.73}}, "without_it_on_the_same_k_points": {"sizes_of_spin_moments_μB": {"Re": 1.77}}, "list_of_orders": [{"order": "the ground state's order (spins opposed in 2/3 of the Re–Re pairs at 6.50 Å and 2/3 at 6.70 Å)", "energy_meV_per_magnetic_atom": -21}, {"order": "spins opposed in 2/3 of the Re–Re pairs at 6.50 Å and 1/3 at 6.70 Å", "energy_meV_per_magnetic_atom": -17.0}, {"order": "spins opposed in none of the Re–Re pairs at 6.50 Å and all at 6.70 Å", "energy_meV_per_magnetic_atom": -11.9}, {"order": "parallel spins", "energy_meV_per_magnetic_atom": 0}]}, "structure": {"cell": {"a": 6.497, "c": 16.615}, "sites": [["Ag", "6c", 0, 0, 0.2372], ["Re", "3a", 0, 0, 0], ["Cl", "18f", 0.0142, 0.399, 0.7485]], "relaxed_in": "r²SCAN+rVV10", "starting_structure": "a measured one from the Crystallography Open Database"}, "ground_state": {"method": "r²SCAN+rVV10", "program": "dft", "energy_above_hull_meV_per_atom": 0}, "notes_on_the_results": {"notes": ["By their coarse meshes of k-points, the list's energies can be several meV off.", "The crystal's relaxation moved far from the starting structure.", "Spins are opposed in 2/3 of the Re–Re pairs at 6.50 Å and in 2/3 at 6.69 Å. The spins form alternating (012) layers, 4.7 Å apart. With its spins parallel, the net moment is 3.00 μB per formula unit, which counts the spin outside the spheres too.", "This is the lowest state found from five collinear starts. The list's distances and energies, per Re, are from rougher runs with fewer k-points, on the structure relaxed from parallel spins. With the two compared states relaxed and with the full k-points, this state lies 21 meV per Re below parallel spins. The list leaves out the state without moments, which lies at +1162.", "In its magnetic order, a distortion strains the crystal by up to 0.4% and shifts atoms by up to 0.02 Å, which is averaged out in the structure that is given."]}}